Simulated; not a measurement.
{"formula": "InGa3N4", "space_group": "P-43m", "property": "point defect", "of": {"defect": "Ga on In's site"}, "method": {"name": "HSE06 supercell at one k-point, with the atoms held where r²SCAN left them after a search in PBEsol, and corrected for its size", "program": "VASP 6.6.1, with our DFT code for the band gap and the permittivities, and pydefect 0.10.1 for the correction", "known_error": "This sort of defect wasn't checked systematically, but donors' levels deeper than 0.1 eV were 0.3 eV from measured ones on average, and anion vacancies' 0.5 eV."}, "notes": ["VASP then ran HSE06 on one of the defect's structures and on the perfect cell, with the atoms held. Those are the states that were stable in r²SCAN or might become so, and the hybrid hasn't tested any other charge. The valence-band top is the perfect cell's highest level, moved by r²SCAN's step from its k-point to the true top, and the gap of 2.1 eV is HSE06's by our DFT code.", "An electron that might trap itself beside it wasn't sought. Only the nearest neighbours are listed, so longer bonds may be left out.", "The remaining notes are on the crystal's structure and ground state.", "The gap in r²SCAN is typically 20 to 30% too narrow, by our tests."], "values": {"host_band_gap_eV": 2.14, "stable_charges": [0], "transition_levels": []}, "structure": {"cell": {"a": 4.623}, "sites": [["In", "1a", 0, 0, 0], ["Ga", "3c", 0, 0.5, 0.5], ["N", "4e", 0.2645, 0.2645, 0.2645]], "relaxed_in": "r²SCAN", "starting_structure": "a calculated one from the Alexandria database"}, "ground_state": {"method": "r²SCAN", "program": "our DFT code", "energy_above_hull_meV_per_atom": 55, "magnetic_order": "none"}, "notes_on_the_results": {"notes": ["Charges from +2 to −2 were calculated, in a supercell of 72 atoms whose images lie 10.3 Å apart. There, at one mean-value k-point, away from Γ, VASP relaxed 17 defect structures with PBEsol, and then, with r²SCAN, the best at each charge that the defect held. A relaxation stops, often at its first step in the second functional, once it is predicted to gain under 4 meV more in the first or 8 meV in the second, and that gain is counted. One that runs out of steps may have up to 50 meV left. The size correction (after Kumagai and Oba) uses a static permittivity of 11.0.", "The defect is neutral at every Fermi level, with no level found in the gap. No positive state was found to be stable in the gap. No negative state was found to be stable in the gap.", "Counting from the valence-band top, the study from r²SCAN's energies, in the same gap, has no level in the gap.", "At a charge of 0, it has 4 N at 1.96 Å, where In had 4 N at 2.12 Å."]}, "run_times": {"this_property": ["Our DFT code, r²SCAN single point (8 atoms, 5×5×5 k-mesh): 5 s on 4 vCPUs (Intel Xeon Platinum 8375C).", "Our DFT code, HSE06 single point (8 atoms, 128 k-points): 11 s on 16 vCPUs (AMD EPYC).", "Our DFT code, r²SCAN single point with band energies (8 atoms, 256 k-points, bands at 4 k-points): 3 s on 4 vCPUs (Intel Xeon 6975P-C).", "Our DFT code, r²SCAN DFPT Γ-point phonons, permittivity and Born charges with their ground state (8 atoms, 256 k-points, further k-points of its own for the field's response): 55 s on 4 vCPUs (Intel Xeon 6975P-C).", "pydefect, finite-size charge corrections, 14 runs: 2 s each on 4 vCPUs (AMD EPYC), summing to 28 s.", "Its runs, timed or not, include those on the perfect crystal, and the semilocal search for the defect's structures."]}}